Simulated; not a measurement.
{"formula": "AgGa2Al", "space_group": "P3m1", "property": "plasma frequency and Fermi velocity", "method": {"name": "r²SCAN", "program": "The DFT code and BoltzTraP2 26.3.1", "known_error": "In our tests on 28 metals, its plasma frequencies missed the measured ones by 13% in the median and were mostly too high, most of all in the magnets Fe and FeSn, at 1.7 and 2.6 times the measured."}, "notes": ["BoltzTraP2 interpolated the bands from 2189 irreducible k-points. The sums over the Fermi surface are at 300 K, without spin–orbit coupling. The plasma frequency is Drude's, unscreened. All electrons are taken to have one mean free path λ, which isn't calculated. Correlations that make electrons heavier are left out."], "values": {"plasma_frequency_eV": 9.53, "rms_fermi_velocity_1e5_m_per_s": 13.0, "resistivity_times_mean_free_path_1e-16_ohm_m2": 7.46, "lowest_plasma_frequency_eV": 9.27, "highest_plasma_frequency_eV": 9.66, "resistivity_times_mean_free_path_along_best_axis_1e-16_ohm_m2": 7.12, "resistivity_times_mean_free_path_along_worst_axis_1e-16_ohm_m2": 8.25}, "structure": {"cell": {"a": 2.926, "c": 9.362}, "sites": [["Ag", "1a", 0, 0, 0], ["Ga", "1a", 0, 0, 0.2816], ["Ga", "1b", "1/3", "2/3", 0.7612], ["Al", "1c", "2/3", "1/3", 0.5217]], "relaxed_in": "r²SCAN", "starting_structure": "a calculated one from the Alexandria database"}, "ground_state": {"method": "r²SCAN", "program": "dft", "energy_above_hull_meV_per_atom": 118, "magnetic_order": "none"}, "notes_on_the_results": {"notes": ["The plasma frequency is 9.66 eV in the ab plane and 9.27 along c, with a root mean square of 9.53. On their own k-mesh, these sums have 0.36 states per eV and atom at the Fermi level.", "The resistivity times λ is 7.12 × 10⁻¹⁶ Ω m² in the ab plane and 8.25 along c, with a harmonic mean of 7.46."]}, "run_times": {"this_property": ["r²SCAN single point with band energies, 5 runs (4 atoms, 845 k-points): from 15 s (bands at 122 k-points) to 19 s (bands at 320 k-points) on 4 vCPUs (Intel Xeon), summing to 86 s.", "r²SCAN single point with band energies, 2 runs (4 atoms, 845 k-points): 8 s (bands at 896 k-points) and 11 s (bands at 2,189 k-points) on 16 vCPUs.", "BoltzTraP2, band interpolation and Boltzmann transport, 4 runs (4 atoms, 4 bands): from 6 s (122 irreducible k-points) to 28 s (2,189 irreducible k-points) on 4 vCPUs (AMD EPYC), summing to 51 s.", "Together these used 14 vCPU-minutes."]}}